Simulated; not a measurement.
{"fragment": "Al(CH3)2Br", "formula": "AlC2H6Br", "face": "Mo(110)", "about": "Part of a network of reactions for the thermal atomic layer deposition of Mo on itself. The slab was cut from the crystal at rev-vdW-DF2's lattice (a = 3.149 Å), and is 6.7 Å thick, with its lowest 50% of atoms held. In rev-vdW-DF2's tests of this slab with Cl, CO and an adatom, a finer k-mesh than the energies' moved an energy of adsorption by up to 0.03 eV (1.5%), a wider cell (where the site was the same) by 0.02 eV (0.8%), and more held layers by 0.02 eV (0.9%), where the percentages are of those energies' mean size. ", "method": "Plane-wave PAW DFT. rev-vdW-DF2 made the structures and vibrations, from starts that learned potentials proposed, and r²SCAN+rVV10, optB88-vdW and RPBE are single points on those structures. optB88-vdW is close kin to rev-vdW-DF2, so their agreement shows little, and RPBE has no dispersion, so it binds large fragments too weakly. A star marks what is adsorbed. Each fragment is alone in its cell on a clean face, where a film that grows is crowded and rough. Energies are electronic, with no zero-point energy unless they say so. The slab is Mo64, with its lowest 32 atoms held, in a cell of 1.12 nm² by 25 Å, with a dipole correction. Its k-mesh is 2×2 shifted for structures and 3×3 for energies, which are extrapolated from a Gaussian smearing of 0.2 eV. Each energy had a search for lower electronic states. rev-vdW-DF2's also tested for a magnet, and the other methods have spin only where it found one. Free molecules and solids were relaxed in rev-vdW-DF2 too, in cells and meshes of their own, and each method has one cutoff for them and the slab. Atoms count as bonded within 1.22 times the sum of their covalent radii plus 0.1 Å, and hollows of different stacking aren't told apart. Wavenumbers are with the slab held still, so by the reduced mass the stretch of a bond to one of its atoms is too low, by up to about half where that atom is much the lighter.", "search": "The learned potential PET-MAD relaxed 112 starts, which were made by docking it at random sites. It then tried 64 changes to the lowest. Another learned potential relaxed 144 more starts. DFT relaxed 2 of the proposed structures.", "known_errors": ["Against 9 binding energies of H, O and small molecules on Ru, Rh and Ir, derived from measurements, the mean absolute error was 0.33 eV (29% of the mean size) in rev-vdW-DF2, 0.49 (43%) in r²SCAN+rVV10, 0.33 (29%) in optB88-vdW and 0.29 (25%) in RPBE. In rev-vdW-DF2, all of them were too strong. RPBE's error is mostly that of NH₃ and two alkanes, which it binds too weakly or not at all. In rev-vdW-DF2, 7 differences between them of over 0.2 eV (0.61 on average) were 25% off, and 100% had the right sign. So rev-vdW-DF2 missed our pass mark (0.2 eV and 25%, with differences under 50% off and 85% right in sign). Trends between faces are barely tested. No measured case had a halogen, a precursor or a large ligand, or was on Mo or a compound.", "In all 26 whole reactions that were checked against tabulated enthalpies (of metal halides, carbonyls and RuO₄), all four methods put the way from the gaseous precursor to the film too far uphill, by a mean 1.6 to 1.9 eV a molecule (47% to 57% of the mean size). Their spread doesn't show this error, and how it's shared among the steps is unknown.", "A random 75 early fragments were searched again, about three times as hard and from another seed. In rev-vdW-DF2 that found a state over 0.1 eV lower (3% of a mean formation energy) in 6 of them, by at most 0.8 eV. The larger ones among them had had about 50 to 65 starts on PET-MAD, where later ones have 112."], "first_starts_that_became_something_else_on_PET-MAD": {"Al(CH3)2* + Br*": 90, "Al(CH3)* + CH3* + Br*": 5}, "outcome": "No minimum was found in which it stays whole. In rev-vdW-DF2 the lowest of its starts relaxed to Al(CH3)2* + Br*.", "doubts": ["Some of these results are doubtful; see the notes after them."], "notes_on_the_results": {"doubts": ["It has a pose in rev-vdW-DF2 that counts as broken, though its Al–Br distance is only 3.28 Å, so whether it stays whole depends on where a bond is taken to end."]}, "run_times": ["a search for a fragment's poses with the learned potential PET-MAD (74 atoms): 656 s on 16 vCPUs (Intel Xeon).", "relaxations with a learned potential, and not DFT (74 atoms): 33 s on one shared H100.", "rev-vdW-DF2 relaxation of a slab, 3 runs (64 to 74 atoms): 29 to 524 s each on 16 vCPUs (AMD EPYC, Intel Xeon).", "rev-vdW-DF2 single point on a slab, with a search for lower electronic states, 2 runs (64 atoms): 20 to 281 s each on 16 vCPUs (AMD EPYC).", "r²SCAN+rVV10 single point on a slab, with a search for lower electronic states (64 atoms): 166 s on 16 vCPUs (AMD EPYC).", "optB88-vdW single point on a slab, with a search for lower electronic states (64 atoms): 41 s on 16 vCPUs (AMD EPYC).", "RPBE single point on a slab, with a search for lower electronic states (64 atoms): 45 s on 16 vCPUs (AMD EPYC)."]}